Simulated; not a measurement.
{"formula": "Ba2NH", "space_group": "R-3m", "property": "point defect", "of": {"defect": "Y on Ba's site"}, "method": {"name": "HSE06 supercell at one k-point, with the atoms held where r²SCAN left them after a search in PBEsol, and corrected for its size", "program": "VASP 6.6.1, with our DFT code for the band gap and the permittivities, and pydefect 0.10.1 for the correction"}, "notes": ["Charges from +1 to −1 were calculated, in a supercell of 48 atoms whose images lie 10.8 Å apart. There, at one mean-value k-point, away from Γ, VASP relaxed ten defect structures with PBEsol, and then, with r²SCAN, the best at each charge that the defect held. A relaxation stops, often at its first step in the second functional, once it is predicted to gain under 4 meV more in the first or 8 meV in the second, and that gain is counted. One that runs out of steps may have up to 50 meV left. The size correction (after Kumagai and Oba) uses a static permittivity of 15 to 105 by axis.", "Only the nearest neighbours are listed, so longer bonds may be left out.", "A shallow level's depth isn't the hybrid's own, since the model takes its mass and permittivity from the study in r²SCAN.", "The remaining notes are on the crystal's structure and ground state.", "A real form can lie above another if it is made at high pressure or temperature. DFT can also misrank two forms, as r²SCAN puts rutile above anatase, and hcp Co above bcc.", "The gap in r²SCAN is typically 20 to 30% too narrow, by our tests."], "caution": "Some of these results are doubtful; see the notes after them.", "values": {"host_band_gap_eV": 1.98, "stable_charges": [1, 0], "further_charges_may_be_stable": true, "transition_levels": [{"charges": "+1/0", "above_valence_band_eV": 1.98, "below_conduction_band_eV": 0.0, "kind": "shallow donor"}]}, "structure": {"cell": {"a": 4.008, "c": 20.714}, "sites": [["Ba", "6c", 0, 0, 0.2609], ["N", "3a", 0, 0, 0], ["H", "3b", 0, 0, 0.5]], "relaxed_in": "r²SCAN", "starting_structure": "a measured one from the Crystallography Open Database"}, "ground_state": {"method": "r²SCAN", "program": "our DFT code", "energy_above_hull_meV_per_atom": 13, "magnetic_order": "none"}, "notes_on_the_results": {"notes": ["VASP then ran HSE06 on two of the defect's structures and on the perfect cell, with the atoms held. Those are the states that were stable in r²SCAN or might become so, and the hybrid hasn't tested any other charge. The valence-band top is the perfect cell's highest level, moved by r²SCAN's step from its k-point to the true top, and the gap of 2.0 eV is HSE06's by our DFT code.", "As the Fermi level rises through the gap, the defect's charge goes from +1 to 0. (+1/0) is shallow: no deeper state of its electron was found, and a hydrogen-like model with a calculated band mass of 0.86 free-electron masses binds it by under 0.01 eV. No negative state was found to be stable in the gap.", "Counting from the valence-band top, the study from r²SCAN's energies, in the same gap, has (+1/0) shallow, under 0.01 eV from the conduction-band bottom by a hydrogen-like model.", "At a charge of +1, it has 3 N at 2.29 Å and 3 H at 2.76 to 2.79 Å, where Ba had 3 N at 2.76 Å and 3 H at 3.03 Å, and lies 0.3 Å off the site.", "In HSE06 some of the charge is in a band at a charge of 0, so that state is left out.", "At a charge of −1 the extra electrons spread widely from each of the search's usual starting structures that settled in PBEsol, whose conduction band lies too low. So four distorted starting structures were relaxed again at a k-point where that band lies 0.23 eV higher. None gave a settled structure with those electrons localised in the gap. A DX centre isn't ruled out.", "These further numbers aren't settled. A state at a charge of 0 isn't counted, since some of the charge is in a band. If it is counted, then by HSE06's own states, at +1 and 0, (+1/0) lies 0.04 eV below the conduction-band bottom. The energy of so spread an electron depends on the cell. At its one k-point, the perfect crystal's lowest empty level lies 0.09 eV above the conduction-band bottom, and the electron gains up to 0.11 eV by exchange with itself.", "The remaining notes are on the crystal's structure and ground state.", "The crystal lies 13 meV per atom above another structure of this formula, one from OQMD in space group P-3m1."], "on_the_method": {"known_error": "Twenty donors' levels were 0.13 eV from measured ones on average, but the eight deeper than 0.1 eV were 0.3 off and the worst 1.2."}}, "run_times": {"this_property": ["Our DFT code, r²SCAN single point, 2 runs (4 atoms): 6 s (108 k-points) and 7 s (400 k-points) on 4 vCPUs (AMD EPYC).", "Our DFT code, HSE06 single point with band energies (4 atoms, 196 k-points, bands at 5 k-points): 43 s on 16 vCPUs (AMD EPYC).", "Our DFT code, r²SCAN single point with band energies (4 atoms, 196 k-points, bands at 4 k-points): 6 s on 4 vCPUs (AMD EPYC).", "Our DFT code, r²SCAN DFPT Γ-point phonons, permittivity and Born charges with their ground state (4 atoms, 196 k-points, further k-points of its own for the field's response): 27 s on 4 vCPUs (AMD EPYC).", "Our DFT code, r²SCAN DFPT Γ-point phonons with their ground state (4 atoms, 784 k-points): 12 s on 16 vCPUs (AMD EPYC).", "pydefect, finite-size charge corrections, 10 runs: 2 to 3 s each on 4 vCPUs (AMD EPYC), summing to 23 s.", "Its runs, timed or not, include those on the perfect crystal, and the semilocal search for the defect's structures."]}}